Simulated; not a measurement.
{"formula": "Na4AgF5", "space_group": "Immm", "property": "point defect", "of": {"defect": "Ag vacancy"}, "method": {"name": "HSE06 supercell at one k-point, with the atoms held where r²SCAN left them after a search in PBEsol, and corrected for its size", "program": "VASP 6.6.1, with our DFT code for the band gap and the permittivities, and pydefect 0.10.1 for the correction", "known_error": "This sort of defect wasn't checked systematically, but donors' levels deeper than 0.1 eV were 0.3 eV from measured ones on average, and anion vacancies' 0.5 eV; it binds localised holes less deeply than our study in r²SCAN, by up to 2 eV in the widest gaps."}, "notes": ["Charges from +1 to −1 were calculated, in a supercell of 60 atoms whose images lie 9.8 Å apart. There, at one mean-value k-point, away from Γ, VASP relaxed seven defect structures with PBEsol, and then, with r²SCAN, the best at each charge that the defect held. A relaxation stops, often at its first step in the second functional, once it is predicted to gain under 4 meV more in the first or 8 meV in the second, and that gain is counted. One that runs out of steps may have up to 50 meV left. The size correction (after Kumagai and Oba) uses a static permittivity of 5.4 to 6.7 by axis.", "The remaining notes are on the crystal's structure and ground state.", "r²SCAN puts Cu's and Ag's filled d levels too high, so such a compound's gap is typically 1 to 2 eV too narrow, and can close."], "caution": "Some of these results are doubtful; see the notes after them.", "values": {"host_band_gap_eV": 3.68, "stable_charges": [0, -1], "further_charges_may_be_stable": true, "transition_levels": [{"charges": "0/-1", "above_valence_band_eV": null, "below_conduction_band_eV": null}]}, "structure": {"cell": {"a": 3.266, "b": 4.675, "c": 16.746}, "sites": [["Na", "4i", 0, 0, 0.2043], ["Na", "4i", 0, 0, 0.3977], ["Ag", "2a", 0, 0, 0], ["F", "2d", 0.5, 0, 0.5], ["F", "4j", 0.5, 0, 0.1116], ["F", "4j", 0.5, 0, 0.3012]], "relaxed_in": "r²SCAN", "starting_structure": "a calculated one, made by putting other elements into a structure from the Materials Project or the Crystallography Open Database and relaxing it with the learned potential PET-OMat"}, "ground_state": {"method": "r²SCAN", "program": "our DFT code", "energy_above_hull_meV_per_atom": 15, "magnetic_order": "none"}, "notes_on_the_results": {"notes": ["VASP then ran HSE06 on two of the defect's structures and on the perfect cell, with the atoms held. Those are the states that were stable in r²SCAN or might become so, and the hybrid hasn't tested any other charge. The valence-band top is the perfect cell's highest level, moved by r²SCAN's step from its k-point to the true top, and the gap of 3.7 eV is HSE06's by our DFT code.", "As the Fermi level rises through the gap, the defect's charge goes from 0 to −1. (0/−1) isn't settled: at a charge of 0, the study in r²SCAN, with self-interaction taken out, traps its hole, and the hybrid binds it less than that study does, and by under 0.6 eV if at all, on a structure from that study. It isn't known whether the defect can turn positive.", "Counting from the valence-band top, the study from r²SCAN's energies, in the same gap, has (0/−1) at 1.96 eV. That study's energy at a charge of 0 isn't plain r²SCAN's, whose self-interaction tends to spread a carrier. The trapped hole's energy is taken from its orbital, as calculated in the same structure without that carrier.", "At a charge of −1, its 6 nearest F (at first 2.34 to 2.48 Å away) move about 0.05 Å outwards.", "With self-interaction taken out, the study in r²SCAN traps a hole 1.96 eV from the valence-band top, at a charge of 0. Methods can differ by half an eV or more on such a carrier, even on one structure.", "These further numbers aren't settled. A state at a charge of 0 isn't counted, since a carrier is bound less than in r²SCAN with its self-interaction taken out. If it is counted, then by HSE06's own states, at 0 and −1, (0/−1) lies 0.50 eV above the valence-band top. The energy of so spread a hole depends on the cell. At its one k-point, the perfect crystal's highest filled level lies 0.11 eV below the valence-band top, and the hole gains up to 0.17 eV by exchange with itself.", "No starting structure put a second hole into the first one's distortion, so a state with two may lie lower than any here, which would deepen its level or add one.", "The study in r²SCAN has these doubts, which the hybrid hasn't tested. With the Fermi level at the valence-band top, Na on Ag's site and a distant vacancy of Na together cost 1.3 eV less, so there this vacancy may turn into such a pair.", "HSE06 often makes so wide a gap too narrow, by a few tenths of an eV or, in the widest, by over 2 eV, so levels may lie further from one edge or both than is given, and one just inside the true gap may be missed."]}, "run_times": {"this_property": ["Our DFT code, r²SCAN single point (10 atoms, 80 k-points): 6 s on 4 vCPUs (Intel Xeon).", "Our DFT code, HSE06 single point with band energies (10 atoms, 100 k-points, bands at 1 k-point): 17 s on 16 vCPUs (AMD EPYC).", "Our DFT code, r²SCAN single point with band energies (10 atoms, 200 k-points, bands at 4 k-points): 12 s on 4 vCPUs (Intel Xeon).", "Our DFT code, r²SCAN DFPT Γ-point phonons, permittivity and Born charges with their ground state (10 atoms, 80 k-points, further k-points of its own for the field's response): 33 s on 16 vCPUs (Intel Xeon).", "pydefect, finite-size charge corrections, 14 runs: 2 to 3 s each on 4 vCPUs, summing to 35 s.", "Its runs, timed or not, include those on the perfect crystal, and the semilocal search for the defect's structures."]}}